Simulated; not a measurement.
{"formula": "Pd7PtAu4", "space_group": "P-1", "property": "plasma frequency and Fermi velocity", "method": {"name": "r²SCAN", "program": "The DFT code and BoltzTraP2 26.3.1", "known_error": "In our tests on 28 metals, its plasma frequencies missed the measured ones by 13% in the median and were mostly too high, most of all in the magnets Fe and FeSn, at 1.7 and 2.6 times the measured."}, "notes": ["The sums over the Fermi surface are at 300 K, without spin–orbit coupling. The plasma frequency is Drude's, unscreened. All electrons are taken to have one mean free path λ, which isn't calculated. Correlations that make electrons heavier are left out.", "These are the figures of the magnetic order that is given, and can change much with that order."], "caution": "Some of these results are doubtful; see the notes after them.", "structure": {"cell": {"a": 4.85, "b": 5.608, "c": 7.172, "alpha": 89.51, "beta": 76.95, "gamma": 90.07}, "sites": [["Pd", "1a", 0, 0, 0], ["Pd", "2i", 0.2181, 0.498, 0.33], ["Pd", "2i", 0.2753, 0.7492, 0.6722], ["Pd", "2i", 0.4998, 0.7457, 0.9993], ["Pt", "1c", 0, 0.5, 0], ["Au", "2i", 0.2251, 0.0003, 0.3296], ["Au", "2i", 0.2806, 0.2563, 0.667]], "relaxed_in": "r²SCAN", "starting_structure": "a calculated one from the Alexandria database"}, "values": {"plasma_frequency_eV": 3.87, "rms_fermi_velocity_1e5_m_per_s": 2.87, "resistivity_times_mean_free_path_1e-16_ohm_m2": 12.1, "lowest_plasma_frequency_eV": 3.64, "highest_plasma_frequency_eV": 4.17, "resistivity_times_mean_free_path_along_best_axis_1e-16_ohm_m2": 11.0, "resistivity_times_mean_free_path_along_worst_axis_1e-16_ohm_m2": 12.8, "spin_polarisation_of_current_percent": 30}, "ground_state": {"method": "r²SCAN", "program": "dft", "energy_above_hull_meV_per_atom": 47, "magnetic_order": "ferromagnetic", "kind_of_order_is_decided_in_this_method": false}, "notes_on_the_results": {"notes": ["The plasma frequency is 4.17 eV at 11° from b, 3.78 at 16° from the normal to the bc plane and 3.64 at 20° from c, with a root mean square of 3.87.", "The resistivity times λ is 11.0 × 10⁻¹⁶ Ω m² at 18° from b, 12.5 at 24° from the normal to the bc plane and 12.8 at 14° from [1−11], with a harmonic mean of 12.1.", "The mean plasma frequency is 3.12 eV for the majority spin and 2.28 eV for the minority spin, which add in squares. In these sums the two spins have 0.38 and 0.72 states per eV and atom, with root-mean-square velocities of 3.96 and 2.09 × 10⁵ m/s. With one relaxation time, the current's spin polarisation is 30%, in favour of the majority spin.", "These figures aren't quite converged: between the two densest k-meshes that were used, the lowest, the middle and the highest plasma frequency differ by 0.10, 0.21 and 0.15 eV, and their root mean square by 4%.", "A check of the slopes at some points suggests that the interpolation makes the plasma frequency about 5% too low.", "The remaining notes are on the crystal's structure and ground state.", "The magnetic order is undecided, since the lowest states are too close to rank with confidence. DFT often gives a metal weak moments that the real one lacks, so this one's may not be real.", "The moments vanish in a run with spin–orbit coupling, so the magnetic order that is given may exist only without it."]}, "run_times": {"this_property": ["r²SCAN single point with band energies, 57 runs (12 atoms, 480 k-points, spin-polarised): from 39 s (bands at 355 k-points) to 4.7 min (bands at 320 k-points) on 16 vCPUs, summing to 95 min.", "BoltzTraP2, band interpolation and Boltzmann transport, 3 runs (12 atoms): from 15 s (28 bands, 201 irreducible k-points) to 39 s (27 bands, 1,464 irreducible k-points) on 4 vCPUs (AMD EPYC), summing to 78 s.", "BoltzTraP2, band interpolation and Boltzmann transport, 2 runs (12 atoms, 29 bands): 70 s (4,202 irreducible k-points) and 12 min (11,708 irreducible k-points) on 32 vCPUs.", "Together these used 32 vCPU-hours."]}}